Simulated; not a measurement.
{"formula": "Ba2B6O9(OH)4", "space_group": "P2_1", "property": "relaxed structure and ground state", "method": {"name": "revPBE", "program": "dft", "in_general": "The crystal is relaxed with density functional theory in a plane-wave PAW code, using revPBE, a GGA functional, with spin. DFT starts from a learned potential's guess (PET-MAD or PET-OMat) where that lies near the starting structure, and from the starting structure too where the guess goes far. A few collinear magnetic orders are tried wherever a moment survives, and the relaxation keeps the starting symmetry unless such an order lowers it. All this is at 0 K, for perfectly ordered crystals, without zero-point energy, spin–orbit coupling, a Hubbard U or long-range dispersion forces."}, "structure": {"cell": {"a": 7.083, "b": 8.873, "c": 8.726, "beta": 101.29}, "sites": [["Ba", "2a", 0.196, 0, 0.2828], ["Ba", "2a", 0.2408, 0.1452, 0.7666], ["H", "2a", 0.1706, 0.8057, 0.6056], ["H", "2a", 0.3259, 0.5425, 0.7417], ["H", "2a", 0.3877, 0.8482, -0.0017], ["H", "2a", 0.431, 0.271, 0.2151], ["B", "2a", 0.0745, 0.3592, 0.0608], ["B", "2a", 0.1017, 0.3664, 0.3667], ["B", "2a", 0.1357, 0.6385, 0.0489], ["B", "2a", 0.3614, 0.5647, 0.413], ["B", "2a", 0.361, 0.4681, 0.967], ["B", "2a", 0.4514, 0.2888, 0.454], ["O", "2a", 0.008, 0.5194, 0.0374], ["O", "2a", 0.0465, 0.2979, 0.2092], ["O", "2a", 0.0602, 0.7788, 0.0739], ["O", "2a", 0.0756, 0.8813, 0.5624], ["O", "2a", 0.1714, 0.5266, 0.3644], ["O", "2a", 0.2478, 0.2692, 0.4671], ["O", "2a", 0.2689, 0.4637, 0.7963], ["O", "2a", 0.2765, 0.3433, 0.0405], ["O", "2a", 0.3243, 0.6193, 0.0353], ["O", "2a", 0.4172, 0.716, 0.4107], ["O", "2a", 0.426, 0.954, 0.0077], ["O", "2a", 0.503, 0.7179, 0.6895], ["O", "2a", 0.4981, 0.9552, 0.5419]], "relaxed_in": "revPBE", "starting_structure": "a measured one from the Crystallography Open Database", "before_relaxation": {"space_group": "P2_1", "cell": {"a": 6.828, "b": 8.706, "c": 8.441, "beta": 100.61}, "sites": [["Ba", "2a", 0.1963, 0, 0.2814], ["Ba", "2a", 0.2455, 0.1389, 0.7632], ["H", "2a", 0.159, 0.8218, 0.624], ["H", "2a", 0.297, 0.5288, 0.727], ["H", "2a", 0.3889, 0.854, 0.0228], ["H", "2a", 0.462, 0.2608, 0.221], ["B", "2a", 0.0717, 0.3537, 0.0576], ["B", "2a", 0.0959, 0.362, 0.3684], ["B", "2a", 0.1409, 0.6327, 0.0528], ["B", "2a", 0.3545, 0.5709, 0.4089], ["B", "2a", 0.3665, 0.4606, 0.962], ["B", "2a", 0.4591, 0.2935, 0.4518], ["O", "2a", 0.0081, 0.5165, 0.034], ["O", "2a", 0.0356, 0.294, 0.2084], ["O", "2a", 0.0648, 0.7745, 0.0808], ["O", "2a", 0.0788, 0.8725, 0.5539], ["O", "2a", 0.1614, 0.5272, 0.3617], ["O", "2a", 0.2514, 0.2695, 0.4657], ["O", "2a", 0.2666, 0.463, 0.7915], ["O", "2a", 0.2794, 0.3351, 0.0388], ["O", "2a", 0.3353, 0.6125, 0.0419], ["O", "2a", 0.4078, 0.7248, 0.4072], ["O", "2a", 0.4179, 0.9449, 0.0167], ["O", "2a", 0.4869, 0.7213, 0.6898], ["O", "2a", 0.4963, 0.963, 0.5476]]}}, "values": {"volume_Å3_per_atom": 10.76, "density_g_per_cm3": 3.41, "formation_energy_eV_per_atom": -2.133, "band_gap_eV": 5.3, "least_direct_gap_eV": 5.3, "magnetic_order": "none"}, "measured": ["Measured at an unlisted temperature: a = 6.828 Å, b = 8.706 Å, c = 8.441 Å and β = 100.61° (Wang et al., Inorganic Chemistry, 2012; COD 4328246). The relaxed volume is 9.0% larger. In the measured cell, the relaxed fractional coordinates put every atom but H within 0.12 Å of its measured place, and every H within 0.25 Å. A measured place of H is often rough, above all where it was found with X-rays, which hardly see H and put it too near the atom that it is bonded to."], "notes_on_the_results": {"notes": ["Relaxed Ba₂B₆O₉(OH)₄: space group P2_1, 50 atoms in the primitive cell, 10.76 Å³ per atom, 3.41 g/cm³", "Neighbours: Ba1 has 10 O at 2.72 to 3.25 Å [1 more O at 3.81 Å]. Ba2 has 11 O at 2.82 to 3.38 Å [1 more O at 3.72 Å]. H1 has 1 O at 0.97 Å, and faces 1 O at 2.45 Å (O–H···O 152°). H2 and H3 have 1 O at 0.98 Å, and face 1 O at 2.10 to 2.12 Å (O–H···O 163 to 167°). H4 has 1 O at 0.99 Å, and faces 1 O at 1.81 Å (O–H···O 170°). B1, B2, B5 and B6 have 4 O at 1.45 to 1.54 Å. B3 and B4 have 3 O at 1.37 to 1.40 Å. O1, O3 and O6 have 2 B at 1.38 to 1.54 Å (117 to 122° apart) and 2 Ba at 2.72 to 3.01 Å. O2, O5 and O8 have 2 B at 1.37 to 1.51 Å (118 to 128° apart) and 1 Ba at 2.87 to 3.10 Å. O4 has 1 H at 0.97 Å, 1 B at 1.51 Å and 2 Ba at 2.93 and 3.04 Å. O7 and O11 have 1 H at 0.98 Å, 1 B at 1.49 to 1.51 Å and 2 Ba (1 at 2.82 to 2.84 and 1 at 3.18 to 3.25 Å). O9 has 2 B at 1.37 and 1.51 Å (113° apart) and 1 Ba at 3.23 Å. O10 has 2 B at 1.40 and 1.50 Å (122° apart) and 2 Ba at 3.06 and 3.18 Å. O12 has 1 H at 0.99 Å, 1 B at 1.49 Å and 1 Ba at 2.85 Å. O13 has 2 B at 1.39 and 1.52 Å (121° apart) and 2 Ba at 2.82 and 3.38 Å. The shortest Ba–B distance is 3.32 Å.", "DFT ends in this structure both from the starting structure and from a learned potential's guess.", "Formation energy: −2.133 eV per atom, from bcc Ba (space group Im-3m), H₂ molecules, α-rhombohedral B (space group R-3m) and O₂ molecules.", "Magnetism: no moments survive from a start with parallel spins.", "Band gap (revPBE): 5.30 eV, direct, at Γ."]}, "run_times": {"this_calculation": ["The learned potential PET-MAD, first guess at the structure, which DFT may not use (50 atoms): 26 s on 4 vCPUs (AMD EPYC).", "revPBE single point, 3 runs (50 atoms): from 17 s to 28 s (both of those: 24 k-points, spin-polarised) on 16 vCPUs, summing to 62 s.", "revPBE relaxation, 2 runs (50 atoms): 27 s (12 k-points, 8 steps) and 32 s (24 k-points, 9 steps) on 16 vCPUs.", "revPBE single point with band energies, 2 runs (50 atoms, 24 k-points): 13 s (bands at 5 k-points) and 32 s (bands at 68 k-points) on 16 vCPUs.", "Together these used 46 vCPU-minutes."]}}